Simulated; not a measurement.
{"formula": "SnP3O9", "space_group": "P312", "property": "Mössbauer parameters", "of": {"nucleus": "119Sn"}, "method": {"name": "r²SCAN", "program": "dft", "known_error": "In our tests its isomer shifts missed 27 measured ones by 0.12 mm/s on average, and its splittings were typically a quarter off, and too large for tin(II)."}, "notes": ["The parameters are for atoms at rest. Velocities are for the γ ray of 23.87 keV. The splitting has the sign of eQVzz, for the excited level's tabulated quadrupole moment Q of −132 mb (Stone, IAEA, INDC(NDS)-0833, 2021). A site's number counts its element's sites in the structure's order.", "The isomer shift is against CaSnO₃ or SnO₂, from the density at the nucleus by a straight line that is fitted to the measured shifts of 27 sites. How well it ranks similar crystals hasn't been tested.", "Spin–orbit coupling is left out, which can move the gradients at and beside Sn. In our tests it moved some heavy elements' by next to nothing, and Bi's in Bi₂Se₃ by over half.", "The remaining notes are on the crystal's structure and ground state.", "The gap in r²SCAN is typically 20 to 30% too narrow, by our tests."], "caution": "The crystal's structure or ground state is in some doubt; see the notes after the results.", "structure": {"cell": {"a": 6.854, "c": 10.44}, "sites": [["Sn", "1a", 0, 0, 0], ["Sn", "1b", 0, 0, 0.5], ["P", "6l", 0.1238, 0.3957, 0.2786], ["O", "6l", 0.0542, 0.3056, 0.1485], ["O", "6l", 0.102, 0.4881, 0.6963], ["O", "6l", 0.2443, 0.0014, 0.39]], "relaxed_in": "r²SCAN", "starting_structure": "a calculated one from the Materials Project"}, "values": {"sites": {"Sn1": {"isomer_shift_mm_per_s": 4.72, "quadrupole_splitting_mm_per_s": 0.43, "Vzz_1e21_V_per_m2": -5.17, "asymmetry": 0, "Vzz_axis": "along c"}, "Sn2": {"isomer_shift_mm_per_s": -0.36, "quadrupole_splitting_mm_per_s": 0.24, "Vzz_1e21_V_per_m2": -2.87, "asymmetry": 0, "Vzz_axis": "along c"}}, "mean_isomer_shift_mm_per_s": 2.18}, "ground_state": {"method": "r²SCAN", "program": "dft", "energy_above_hull_meV_per_atom": 34, "magnetic_order": "none"}, "notes_on_the_results": {"notes": ["By Löwdin's projections, Sn1's valence shell holds 1.93 s and 0.88 p electrons, of which the p orbital along the axis of Vzz holds 0.34 electrons, and the two across it 0.27 each on average; Sn2's valence shell holds 0.73 s and 1.36 p electrons, of which the p orbital along the axis of Vzz holds 0.47 electrons, and the two across it 0.44 each on average. These counts move charge from anions to cations, so they compare only between sites with like neighbours, and to about 0.03 electron. In our tests an imbalance of under 0.2 electron followed the gradient poorly. In a few test crystals an s electron was worth about +3.6 mm/s of shift, and a p electron −0.4.", "The remaining notes are on the crystal's structure and ground state.", "Learned potentials relaxed some other structures of this formula and put them higher, and DFT didn't calculate them, so one may still be lower."]}, "run_times": {"this_property": ["r²SCAN single point with electric field gradients (26 atoms, 144 k-points): 9 s on 16 vCPUs (AMD EPYC).", "r²SCAN single point (26 atoms, 144 k-points): 17 s on 16 vCPUs (AMD EPYC).", "Together these used 6.9 vCPU-minutes."]}}